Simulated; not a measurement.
{"formula": "MgCrCl4", "space_group": "C2/c", "property": "band gap", "method": {"name": "HSE06, without phonons or spin–orbit coupling", "program": "dft", "known_error": "In our tests on 44 magnetic insulators of 3d metals, HSE06 missed the measured gap, mostly an edge of absorption, by 0.7 eV on average, and was usually too wide."}, "notes": ["Whether the gap is direct is judged in the zone of the magnetic cell, which is twice as large as the crystal's primitive cell and folds its bands.", "Excitations within a partly filled d shell can absorb light far below this gap.", "The remaining notes are on the crystal's structure and ground state.", "r²SCAN+U+rVV10 can choose the wrong magnetic order, or give one to a crystal that really has none."], "structure": {"cell": {"a": 15.53, "b": 3.685, "c": 12.487, "beta": 131.54}, "sites": [["Mg", "4e", 0, 0.4595, 0.25], ["Cr", "4a", 0, 0, 0], ["Cl", "8f", 0.1153, 0.0394, 0.9324], ["Cl", "8f", 0.1213, 0.4291, 0.189]], "relaxed_in": "r²SCAN+U+rVV10 (U = 1 eV on Cr)", "starting_structure": "a calculated one from the Alexandria database"}, "values": {"band_gap_eV": 3.33, "gap_type": "direct", "least_direct_gap_eV": 3.33, "sizes_of_the_largest_moments_within_atomic_spheres_μB": {"Cr": 3.45}}, "ground_state": {"method": "r²SCAN+U+rVV10", "program": "dft", "energy_above_hull_meV_per_atom": 9, "band_gap_eV": 1.63, "magnetic_order": "antiferromagnetic"}, "run_times": {"this_property": ["HSE06 single point with band energies (24 atoms, 18 k-points, bands at 8 k-points, spin-polarised): 72 s on 32 vCPUs (Intel Xeon)."]}}